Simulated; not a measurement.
{"formula": "Ca12Bi4N3S", "space_group": "Im-3m", "property": "optical response and colour of a metal", "method": {"name": "r²SCAN+rVV10", "program": "dft", "known_error": "In our tests on 21 metals, its reflectance near 633 nm missed the measured one by 4 percentage points in the median, but by 19 to 28 in copper, TiN and AuAl₂, and in an earlier test by 38 in VN."}, "notes": ["The spectrum is that of independent particles, without local fields or spin–orbit coupling. The free electrons' damping isn't calculated, but taken as 0.1 eV. The transitions between bands are smeared by 0.1 eV, and their lifetimes, which would smooth peaks and dips, are left out.", "A reflectance is a flat surface's at normal incidence, and the colour is that of its mirror reflection in daylight. They and ε are means over polarisations. The film is free-standing and has that mean ε, and the sunlight is AM1.5G. The sphere is far smaller than the wavelength, and a value for a range is a mean over photon energy.", "The lowest plasmon is taken as the first energy at which ε₁ rises through zero with an ε₂ under 2, or under 5 if that zero is sharp. The strongest peak of energy loss can lie far higher."], "values": {"unscreened_plasma_energy_of_free_electrons_eV": 2.13, "lowest_plasmon_eV": 0.85, "interband_onset_eV": null, "width_of_clear_window_above_plasmon_eV": 0.0, "reflectance_percent": {"450 nm": 35, "550 nm": 32, "633 nm": 28, "650 nm": 27}, "permittivity_at_633_nm": {"ε1": 10, "ε2": 1.6}, "interband_ε2": {"0.5 eV": 12, "0.75 eV": 1.9, "1 eV": 1.7, "1.25 eV": 2.0, "1.5 eV": 1.1, "2 eV": 1.9, "3 eV": 9.6, "5 eV": 6.9}, "colour_CIELAB": {"L*": 63, "a*": -3, "b*": -4, "C*": 5}, "sunlight_absorbed_by_an_opaque_piece_percent": 71, "daylight_through_a_10_nm_film_percent": 54, "absorption_of_a_small_sphere_in_water_um2_per_um3": {"400 to 700 nm": 6.2, "700 to 1350 nm": 3.0}, "mean_interband_ε2_from_800_to_2500_nm": 2.8}, "structure": {"cell": {"a": 9.944}, "sites": [["Ca", "12d", 0.25, 0, 0.5], ["Ca", "12e", 0.2692, 0, 0], ["Bi", "8c", 0.25, 0.25, 0.25], ["N", "6b", 0, 0.5, 0.5], ["S", "2a", 0, 0, 0]], "relaxed_in": "r²SCAN+rVV10", "starting_structure": "a calculated one from the Alexandria database"}, "ground_state": {"method": "r²SCAN+rVV10", "program": "dft", "energy_above_hull_meV_per_atom": 36, "magnetic_order": "none"}, "notes_on_the_results": {"notes": ["With the transitions between bands, the lowest plasmon lies at 0.85 eV, where the mean ε₁ rises through zero and ε₂, with the free electrons' part, is 2.1. With such a loss a zero counts only if its width is under a fifth of its energy, and this one's width is 0.14 eV, which depends on the assumed damping.", "Up to 8 eV, the mean ε₂ of the transitions between bands has local peaks of 2.0 at 1.2 eV and 18 at 4.4 eV. It is already over 1 at 0.3 eV, the lowest energy that is looked at, so no onset is given. But it falls under 1 higher up. Counting only energies below 5 eV, it stays there longest from 1.52 eV, and that stretch ends at 1.86 eV. It is over 1 at the plasmon, so no clear window, in which it would stay under 1, opens there.", "Between 0.5 and 5 eV, a small sphere of it in water absorbs with its most prominent peak at 0.76 eV, where its cross-section for each volume is 28 μm² per μm³ and ε is −3.1 + 2.8i. By 5 eV that cross-section has risen further, to 77. The sphere's plasmon needs ε₁ near −3.5 and a small ε₂.", "The remaining notes are on the crystal's structure and ground state.", "The ground state's Fermi level lies about 0.7 eV above a gap of about 1.0 eV, with 1 electron between them for every 20 atoms."]}, "run_times": {"this_property": ["r²SCAN+rVV10 single point with independent-particle optics (20 atoms, 5×5×5 k-mesh, 299 bands, k·p interpolation between the k-points): 85 s on 4 vCPUs (AMD EPYC)."]}}